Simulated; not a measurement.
{"formula": "AgCrTiS4", "space_group": "Cm", "property": "altermagnetism and spin splitting", "method": {"name": "r²SCAN", "program": "dft", "known_error": "Its classing of a given order agreed with a second analysis for all 137 antiferromagnets in our tests, so it is as sure as the calculated order and structure."}, "notes": ["The remaining notes are on the crystal's structure and ground state.", "r²SCAN can choose the wrong magnetic order, or give one to a crystal that really has none."], "caution": "The crystal's structure or ground state is in some doubt; see the notes after the results.", "values": {"is_altermagnet": false, "largest_spin_moment_within_a_sphere_μB": 2.69}, "structure": {"cell": {"a": 14.007, "b": 3.484, "c": 5.982, "beta": 114.79}, "sites": [["Ag", "2a", 0, 0, 0], ["Cr", "2a", 0.2523, 0, 0.2697], ["Ti", "2a", 0.7474, 0, 0.7314], ["S", "2a", 0.1362, 0, 0.48], ["S", "2a", 0.3532, 0, 0.0296], ["S", "2a", 0.6485, 0, -0.0042], ["S", "2a", 0.8617, 0, 0.5324]], "relaxed_in": "r²SCAN", "starting_structure": "a calculated one from the Materials Project"}, "ground_state": {"method": "r²SCAN", "program": "dft", "energy_above_hull_meV_per_atom": 13, "magnetic_order": "antiferromagnetic"}, "notes_on_the_results": {"notes": ["In the calculated order, spins are parallel out to 3.48 Å, and opposed in all of the Cr–Cr pairs at 5.98 Å and in all at 6.92 Å. The real crystal's pattern can be another.", "It isn't an altermagnet, since a translation takes one spin's atoms to the other's, which makes the two spins' bands the same at every k-point. None of the orders that were searched is one.", "The remaining notes are on the crystal's structure and ground state.", "Another structure of this formula, one from the Materials Project in space group I2_12_12_1, lies 9 meV per atom below the crystal.", "Without a U, the gap in r²SCAN of a compound with moments on an open d shell can be several times too narrow."]}}